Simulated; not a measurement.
{"formula": "SrGa2Si2O8", "space_group": "P2_1/c", "property": "point defect", "of": {"defect": "Mg on Ga's site", "site": ["Ga", "4e", 0.4305, 0.0747, 0.7282]}, "method": {"name": "HSE06 supercell at one k-point, with the atoms held where r²SCAN left them after a search in PBEsol, and corrected for its size", "program": "VASP 6.6.1, with our DFT code for the band gap and the permittivities, and pydefect 0.10.1 for the correction", "known_error": "Only two deep acceptors' levels were checked, which were 0.06 and 0.13 eV deeper than measured; it binds localised holes less deeply than our study in r²SCAN, by up to 2 eV in the widest gaps."}, "notes": ["Charges from +1 to −1 were calculated, in a supercell of 104 atoms whose images lie 12.2 Å apart. There, at one mean-value k-point, away from Γ, VASP relaxed eleven defect structures with PBEsol, and then, with r²SCAN, the best at each charge that the defect held. A relaxation stops, often at its first step in the second functional, once it is predicted to gain under 4 meV more in the first or 8 meV in the second, and that gain is counted. One that runs out of steps may have up to 50 meV left. The size correction (after Kumagai and Oba) uses a static permittivity of 6.5 to 7.1 by axis. Of two sites it is on the one that is lowest at a charge of −1, by 0.04 eV in PBEsol. Its other charges were started only there, and on another site its levels may differ.", "Each charge's spin was chosen at a k-point that splits degenerate levels, and in PBEsol unless another came close there, so a higher one may be the true one. Only the nearest neighbours are listed, so longer bonds may be left out.", "The remaining notes are on the crystal's structure and ground state.", "The gap in r²SCAN is typically 20 to 30% too narrow, by our tests."], "caution": "Some of these results are doubtful; see the notes after them.", "values": {"host_band_gap_eV": 5.97, "stable_charges": null, "transition_levels": [{"charges": "+1/0", "above_valence_band_eV": null, "below_conduction_band_eV": null}, {"charges": "0/-1", "above_valence_band_eV": 1.17, "below_conduction_band_eV": 4.8}]}, "structure": {"cell": {"a": 8.406, "b": 9.512, "c": 9.01, "beta": 90.72}, "sites": [["Sr", "4e", 0.2484, 0.0865, 0.1113], ["Ga", "4e", 0.0731, 0.6902, 0.0534], ["Ga", "4e", 0.4305, 0.0747, 0.7282], ["Si", "4e", 0.0595, 0.0817, 0.7435], ["Si", "4e", 0.4463, 0.7008, 0.062], ["O", "4e", 0.0115, 0.0689, 0.3098], ["O", "4e", 0.0593, 0.6285, 0.6232], ["O", "4e", 0.0635, 0.1932, 0.6074], ["O", "4e", 0.2365, 0.0741, 0.8197], ["O", "4e", 0.2747, 0.6441, 0.0067], ["O", "4e", 0.4261, 0.1965, 0.5727], ["O", "4e", 0.4382, 0.6363, 0.6193], ["O", "4e", 0.4842, 0.0985, 0.3058]], "relaxed_in": "r²SCAN", "starting_structure": "a calculated one from the Materials Project"}, "ground_state": {"method": "r²SCAN", "program": "our DFT code", "energy_above_hull_meV_per_atom": 0, "magnetic_order": "none"}, "notes_on_the_results": {"notes": ["VASP then ran HSE06 on three of the defect's structures and on the perfect cell, with the atoms held. Those are the states that were stable in r²SCAN or might become so, and the hybrid hasn't tested any other charge. The valence-band top is the perfect cell's highest level, moved by r²SCAN's step from its k-point to the true top, and the gap of 6.0 eV is HSE06's by our DFT code.", "The study in r²SCAN has these doubts. At a charge of +1 the second hole comes out 2.12 eV less deep than the first, but from plain r²SCAN, which tends to spread such carriers. So that charge may well lie lower, and its energy and levels aren't settled. By this method a hole also traps itself in the perfect crystal, by 0.92 eV, so no more than the rest of its depth binds it to the defect. The hybrid ran only on its structures, so a level beside a charge of +1 isn't settled here either.", "As the Fermi level rises through the gap, the defect's charge seems to go from +1 to 0, then −1. (+1/0) isn't settled, and came out 0.24 eV above the valence-band top and 5.73 eV below the conduction-band bottom. (0/−1) lies 1.17 eV above the valence-band top and 4.80 eV below the conduction-band bottom.", "Counting from the valence-band top, the study from r²SCAN's energies, in the same gap, has (+1/0) unsettled at 0.04 eV; (0/−1) at 2.16 eV. That study's energy at a charge of 0 isn't plain r²SCAN's, whose self-interaction tends to spread a carrier. The trapped hole's energy is taken from its orbital, as calculated in the same structure without that carrier. Not all of that study's levels are settled.", "At a charge of −1, it has 4 O at 1.91 to 1.94 Å, where Ga had 4 O at 1.82 to 1.85 Å. At a charge of 0, with one unpaired electron and 74% of the atoms' spin on one O, it has 4 O at 1.89 to 2.02 Å, where Ga had 4 O at 1.82 to 1.85 Å. At a charge of +1, with two unpaired electrons and 52% of the atoms' spin on two O, it has 4 O at 1.90 to 1.96 Å, where Ga had 4 O at 1.82 to 1.85 Å.", "At a charge of +1, HSE06 leaves a force of 1.7 eV/Å, net of any in the perfect cell, on an atom, so that state might gain up to some tenths of an eV by relaxing. With self-interaction taken out, the study in r²SCAN traps a hole 2.16 eV from the valence-band top, at a charge of 0. Methods can differ by half an eV or more on such a carrier, even on one structure.", "HSE06 often makes so wide a gap too narrow, by a few tenths of an eV or, in the widest, by over 2 eV, so levels may lie further from one edge or both than is given, and one just inside the true gap may be missed.", "The remaining notes are on the crystal's structure and ground state.", "Learned potentials relaxed some other structures of this formula and put them higher, and DFT didn't calculate them, so one may still be lower."]}, "run_times": {"this_property": ["Our DFT code, r²SCAN single point (52 atoms, 16 k-points): 17 s on 16 vCPUs (Intel Xeon).", "Our DFT code, HSE06 single point (52 atoms, 8 k-points): 2.5 min on 32 vCPUs (Intel Xeon).", "Our DFT code, r²SCAN single point with band energies (52 atoms, 36 k-points, bands at 4 k-points): 33 s on 16 vCPUs (Intel Xeon).", "Our DFT code, r²SCAN DFPT Γ-point phonons, permittivity and Born charges with their ground state (52 atoms, 16 k-points, further k-points of its own for the field's response): 5.0 min on 16 vCPUs (Intel Xeon).", "pydefect, finite-size charge corrections, 19 runs: 2 to 4 s each on 4 vCPUs, summing to 50 s.", "Its runs, timed or not, include those on the perfect crystal, and the semilocal search for the defect's structures."]}}